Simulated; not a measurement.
{"formula": "Ag3Ga(PO4)2", "space_group": "C2/m", "property": "orbital make-up of the electronic states", "method": {"name": "r²SCAN, with Löwdin's projections of the states", "program": "our DFT code", "known_error": "In our tests on 61 crystals, our DFT code and VASP agreed within 0.05 eV on a centre and 1 point on a share nine times in ten, but another choice of orbitals often changes a share by 10 to 60% of itself, and typically moves a centre by 0.1 eV, or by 0.3 for an early metal's d and 0.7 for a metal's p."}, "notes": ["Our DFT code projects the states on free atoms' orbitals, made orthogonal by Löwdin's method, and our own script averages over energy, so counts and shares are approximate.", "A shell's centre is the mean energy of the middle 80% of its filled states, over all its element's atoms, and its marks are the means around their 10% and 90% points. Its count includes its share of the bonds, so a formally empty shell has one too.", "What a shell has below the lowest energy that is counted, as in the 2s bands of N, O and F, is left out, so its count can be short.", "Energies are from the valence-band top, and states are counted down to −12 eV, or −17 for Ga 4s. A shell may have gaps between its marks, so its centre is a mean and needn't be a level. Weight in a distant band can pull a mark far out, and the centre too.", "The shares of the highest filled and the lowest empty state are means over any states that are degenerate with them. Those within 0.3 eV can differ, since a flatter band nearby can outweigh that state.", "The remaining notes are on the crystal's structure and ground state.", "r²SCAN puts Cu's and Ag's filled d levels too high, so such a compound's gap is typically 0.8 to 1.5 eV too narrow, and can close."], "caution": "Some of these results are doubtful; see the notes after them.", "values": {"filled_shells": {"Ag 4d": {"electrons_per_atom": 9.9, "centre_eV": -1.86, "lower_mark_eV": -3.5, "upper_mark_eV": -0.7}, "Ga 4s": {"electrons_per_atom": 0.5, "centre_eV": -8.47, "lower_mark_eV": -10.1, "upper_mark_eV": -4.6}, "Ga 4p": {"electrons_per_atom": 0.8, "centre_eV": -6.31, "lower_mark_eV": -8.9, "upper_mark_eV": -3.3}, "P 3p": {"electrons_per_atom": 1.1, "centre_eV": -6.0, "lower_mark_eV": -7.4, "upper_mark_eV": -3.2}, "O 2p": {"electrons_per_atom": 5.0, "centre_eV": -3.72, "lower_mark_eV": -7.3, "upper_mark_eV": -0.9}}, "shares_within_0.3_eV_of_the_valence_band_top_percent": {"Ag 4d": 55, "O 2p": 38, "P 3p": 1, "the rest": 6}, "shares_within_0.3_eV_of_the_conduction_band_bottom_percent": {"Ag 4d": 10, "O 2p": 8, "Ga 4s": 3, "the rest": 78}, "shares_of_the_highest_filled_state_percent": {"Ag 4d": 51, "O 2p": 43, "the rest": 6}, "shares_of_the_lowest_empty_state_percent": {"Ag 4d": 11, "O 2p": 5, "Ga 4s": 4, "the rest": 80}}, "structure": {"cell": {"a": 8.454, "b": 5.277, "c": 7.443, "beta": 95.47}, "sites": [["Ag", "2a", 0, 0, 0], ["Ag", "4i", 0.3493, 0, 0.8403], ["Ga", "2c", 0, 0, 0.5], ["P", "4i", 0.3351, 0, 0.3042], ["O", "4i", 0.2215, 0, 0.4496], ["O", "4i", 0.2455, 0, 0.1132], ["O", "8j", 0.055, 0.2632, 0.6851]], "relaxed_in": "r²SCAN", "starting_structure": "a calculated one, made by putting other elements into a structure from the Materials Project or the Crystallography Open Database and relaxing it with the learned potential PET-OMat"}, "ground_state": {"method": "r²SCAN", "program": "our DFT code", "energy_above_hull_meV_per_atom": 14, "magnetic_order": "none"}, "notes_on_the_results": {"notes": ["The rest of the states lies in shells that aren't named, such as most elements' outer s, or in no orbital, as between the atoms. At the conduction-band bottom it is so large that the named shells are a poor description. Most metals' empty p shells aren't projected on, so their neighbours' counts and shares take in part of that weight."]}, "run_times": {"this_property": ["Our DFT code, r²SCAN single point with density of states (14 atoms, 144 k-points, 1,352-point k-mesh for the density of states): 24 s on 16 vCPUs (AMD EPYC)."]}}